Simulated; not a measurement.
{"material": "amorphous SiO₂/largely crystalline HfO₂ with an oxide layer of 75% Tb and 25% Pr", "family": "dipole layers between amorphous silica and largely crystalline hafnia", "design": {"dopant": "Pr", "codopant": "Tb", "share": 75}, "added_cations_1e14_per_cm2": {"Pr": 1.81, "Tb": 5.44}, "method": "Learned potentials made this structure. NEP89 quenched the two films, and PET-MAD relaxed them, and then, with every mass set to 25 u, melted the middle of the stack at 5000 K, held it at 3200 K for 4.5 ps, cooled it to 1400 K in 9 ps and then to 100 K, and relaxed it. r²SCAN in our DFT code at 500 eV (PAW, Γ point, dipole correction) then relaxed it for up to 12 steps, towards 0.12 eV/Å. Atoms tagged 0 stayed where the potentials put them, and those tagged 2 moved as one body. The undoped stacks' and crystalline oxides' values were calculated beforehand in our DFT code, with the same PAW files. A threshold shift is the vacuum step of a blank, which is the same stack with a layer of HfO₂, less this stack's. The learned potential is poor for open 4f shells, so it melted La in place of Pr, and only the DFT relaxation tells the two apart. There Pr is trivalent, with its 4f electrons held in the core, so their levels are left out of the gap. The learned potential is poor for open 4f shells, so it melted Y in place of Tb, and only the DFT relaxation tells the two apart. There Tb is trivalent, with its 4f electrons held in the core, so their levels are left out of the gap.", "check_against_measurements": "This method missed its check: for six elements, differences between mean shifts were 0.32 V off, where 0.25 was allowed and predicting no change gives 0.44. That supports a large change's direction, and not its size. The other quantities are unchecked. No measured shift was compared for Pr. No measured shift was compared for Tb.", "limits": "There is no silicon channel, gate metal or fixed charge, and the layer was put at the interface by hand. The potentials have no explicit long-range electrostatics. PET-MAD's energies favour large dipoles more than r²SCAN's do, so it probably exaggerates differences between layers. The slab's free faces can set its gap. The melt's height is fixed by an assumed volume for each oxide, which the added thickness mostly repeats.", "note": "This is one small glass. Its step scatters from glass to glass by 0.6 to 1.2 V, depending on the layer, so only the mean of many is a prediction. A state's shares are as our DFT code divides it among the atoms, and another division would give other shares.", "caution": "Some of these results are doubtful; see the notes after them.", "zero_of_the_shifts": "The blank only adds HfO₂ to HfO₂, which should shift nothing, yet its vacuum step lies 0.26 ± 0.05 V from that of the stack with no layer, for an unknown cause. So the zero of these shifts is unsure by about that much, and those from the blank were mostly more negative than the measured ones.", "threshold_shift_of_all_cells_V": {"mean": -0.464, "standard_error": 0.074, "cells": 128, "mean_from_the_stack_with_no_layer": -0.199}, "r2SCAN": {"vacuum_step_hafnia_less_silica_eV": -0.783, "slab_gap_eV": 4.245, "highest_filled_state_shares": {"Si": 0.01, "O": 0.95, "Hf": 0.01, "Tb": 0.01, "Pr": 0.02}, "lowest_empty_state_shares": {"Si": 0.0, "O": 0.4, "Hf": 0.6, "Tb": 0.0, "Pr": 0.0}, "threshold_shift_V": -0.068, "largest_force_left_eV_per_angstrom": 0.081, "dopants": {"Pr": {"effective_coordination_number": 4.94, "oxygen_bond_angstrom": 2.359, "share_of_its_oxygens_on_Si": 0.78, "share_of_its_oxygens_on_Hf": 0.11}, "Tb": {"effective_coordination_number": 5.84, "oxygen_bond_angstrom": 2.305, "share_of_its_oxygens_on_Si": 0.31, "share_of_its_oxygens_on_Hf": 0.73}}, "Si_O_Si_bridges": 41, "oxygens_on_one_Si": 14, "O_O_bonds": 0}, "structure_from_the_learned_potentials": {"cell_angstrom": [10.5, 10.5, 29.0], "elements": "Si O Si O O O O O O Si O O O O Si Si O Si O Si O O O O Si O Si Si O O Si O O Si Si Si O O O Si O Si O O O Si Si Si Si O O O O O O O O O O O Si Si O O Si O O Si O O O O O O O Hf Hf O O Hf O O O Hf O O Hf O Hf O O Hf O Hf O O Hf Hf O O Hf O O Hf O O O O Hf Hf Hf O O O O O Hf O Hf O O O O O O O O Hf Hf O O O Hf Hf Hf O O O O O O Hf Hf O O O O O Tb Tb Pr O Pr O Tb O O Tb Tb O O Tb O O", "tags": "00010100001101010001111001111001111101100101001000011001000111011110001111212111112121212121211111221211212122221112212222211211122122121222122211111111111111111111", "positions_angstrom": [[9.522, 5.212, 6.293], [1.116, 10.161, 7.504], [8.882, 2.516, 6.287], [3.148, 6.708, 18.084], [2.77, 6.05, 5.461], [8.232, 2.732, 12.382], [8.828, 3.955, 5.51], [6.67, 3.954, 8.859], [2.35, 8.626, 5.579], [1.227, 9.735, 5.914], [6.307, 6.387, 15.104], [9.952, 9.542, 17.076], [7.623, 1.512, 6.02], [4.233, 8.455, 9.768], [9.323, 7.994, 6.233], [3.236, 4.521, 9.073], [2.025, 3.406, 5.198], [4.542, 7.228, 8.744], [2.175, 1.933, 7.249], [3.41, 9.678, 10.478], [8.527, 0.89, 10.513], [0.18, 1.21, 9.118], [2.275, 9.11, 11.465], [5.944, 7.46, 7.925], [6.15, 8.318, 6.545], [4.558, 10.365, 11.421], [3.372, 7.784, 16.809], [9.714, 7.733, 9.352], [2.776, 0.358, 9.465], [8.635, 5.38, 7.661], [1.447, 2.0, 5.792], [8.34, 7.294, 10.123], [6.223, 2.198, 10.711], [7.916, 7.768, 11.662], [1.22, 5.054, 13.317], [0.29, 5.095, 10.345], [1.71, 0.561, 5.071], [4.169, 3.209, 9.398], [6.539, 8.612, 11.437], [3.375, 7.465, 6.029], [9.518, 6.581, 5.451], [7.467, 1.602, 11.555], [7.717, 8.217, 6.125], [4.206, 5.801, 9.444], [3.365, 7.484, 7.655], [2.111, 4.739, 6.175], [7.744, 6.324, 14.328], [8.258, 4.146, 8.636], [6.875, 0.624, 7.186], [3.033, 4.495, 7.47], [9.944, 7.774, 7.739], [6.849, 0.487, 12.566], [2.706, 5.42, 12.832], [5.924, 9.937, 6.638], [8.842, 2.826, 7.884], [9.912, 9.337, 9.714], [4.935, 7.755, 5.574], [0.576, 4.932, 6.673], [10.242, 9.147, 5.545], [0.324, 6.676, 9.898], [9.28, 0.273, 9.208], [5.706, 2.696, 9.28], [5.98, 1.523, 8.178], [7.594, 6.547, 12.7], [5.79, 9.762, 12.304], [9.383, 4.37, 9.842], [9.07, 8.666, 12.292], [1.67, 0.915, 8.402], [10.326, 1.927, 5.915], [8.086, 10.448, 8.031], [1.749, 4.487, 9.782], [5.314, 9.125, 13.716], [10.393, 3.858, 18.124], [1.368, 1.119, 20.207], [1.432, 4.613, 23.924], [4.921, 0.0, 18.253], [8.437, 6.058, 22.394], [6.456, 9.303, 18.848], [8.441, 6.245, 20.197], [10.226, 7.453, 19.769], [5.182, 3.329, 15.627], [1.624, 3.636, 19.874], [6.68, 2.222, 21.918], [10.215, 2.48, 19.738], [1.425, 2.169, 23.862], [3.259, 1.393, 18.169], [3.18, 3.465, 23.501], [1.182, 8.738, 19.726], [6.682, 3.472, 23.505], [10.445, 6.482, 17.961], [4.935, 9.863, 23.921], [3.283, 2.469, 19.876], [10.178, 7.465, 21.903], [3.058, 7.696, 19.884], [9.924, 1.14, 14.016], [3.491, 9.43, 19.119], [9.853, 0.818, 15.99], [8.305, 10.356, 18.52], [6.685, 10.192, 22.108], [8.438, 9.87, 23.919], [6.596, 2.64, 19.838], [3.185, 4.936, 22.109], [1.497, 6.221, 20.204], [6.781, 7.487, 19.687], [10.181, 10.191, 22.097], [8.413, 3.548, 19.873], [3.18, 2.215, 21.913], [2.927, 4.122, 17.288], [4.935, 0.806, 22.399], [10.185, 8.719, 23.487], [1.432, 0.803, 22.386], [10.173, 2.219, 21.907], [6.745, 3.721, 17.708], [4.876, 3.654, 19.8], [8.574, 2.511, 15.731], [8.433, 2.177, 23.87], [4.935, 6.054, 22.397], [1.287, 1.151, 16.268], [3.186, 8.717, 23.491], [6.695, 7.47, 21.912], [3.188, 7.463, 21.908], [3.187, 10.188, 22.1], [4.929, 4.615, 23.929], [4.947, 1.062, 20.239], [7.716, 0.081, 16.371], [1.434, 7.422, 23.856], [6.673, 1.3, 18.32], [1.51, 5.002, 18.392], [9.343, 3.188, 13.954], [8.444, 7.426, 23.869], [6.684, 4.942, 22.115], [8.708, 8.701, 19.555], [8.432, 0.81, 22.392], [1.434, 6.049, 22.39], [6.627, 2.141, 16.402], [4.928, 2.172, 23.874], [0.82, 3.635, 14.037], [4.94, 7.423, 23.867], [8.434, 4.62, 23.926], [10.183, 4.936, 22.105], [4.928, 6.831, 20.245], [6.69, 8.72, 23.497], [10.18, 3.466, 23.497], [1.436, 9.863, 23.912], [0.231, 4.962, 11.96], [4.731, 8.693, 16.948], [1.049, 8.96, 14.078], [8.448, 7.648, 15.043], [5.159, 5.246, 16.7], [8.486, 4.991, 18.204], [0.218, 10.079, 12.359], [6.76, 6.465, 18.004], [2.901, 7.604, 13.451], [9.854, 1.242, 18.171], [3.18, 2.286, 16.144], [8.429, 0.985, 20.264], [0.844, 6.272, 14.327], [6.464, 8.77, 15.543], [0.107, 7.819, 15.688], [8.553, 4.95, 14.574], [3.66, 6.776, 15.591], [1.464, 10.357, 18.231], [2.038, 8.656, 16.723], [5.011, 0.816, 16.354]]}, "structure_after_r2SCAN": {"cell_angstrom": [10.5, 10.5, 29.0], "elements": "Si O Si O O O O O O Si O O O O Si Si O Si O Si O O O O Si O Si Si O O Si O O Si Si Si O O O Si O Si O O O Si Si Si Si O O O O O O O O O O O Si Si O O Si O O Si O O O O O O O Hf Hf O O Hf O O O Hf O O Hf O Hf O O Hf O Hf O O Hf Hf O O Hf O O Hf O O O O Hf Hf Hf O O O O O Hf O Hf O O O O O O O O Hf Hf O O O Hf Hf Hf O O O O O O Hf Hf O O O O O Tb Tb Pr O Pr O Tb O O Tb Tb O O Tb O O", "tags": "00010100001101010001111001111001111101100101001000011001000111011110001111212111112121212121211111221211212122221112212222211211122122121222122211111111111111111111", "positions_angstrom": [[9.522, 5.212, 6.293], [1.116, 10.161, 7.504], [8.882, 2.516, 6.287], [3.377, 6.577, 17.668], [2.77, 6.05, 5.461], [8.231, 2.801, 12.335], [8.828, 3.955, 5.51], [6.67, 3.954, 8.859], [2.35, 8.626, 5.579], [1.227, 9.735, 5.914], [6.407, 6.318, 14.829], [10.158, 9.507, 16.783], [7.623, 1.512, 6.02], [4.266, 8.481, 9.731], [9.323, 7.994, 6.233], [3.239, 4.521, 9.073], [2.025, 3.406, 5.198], [4.542, 7.228, 8.744], [2.175, 1.933, 7.249], [3.472, 9.736, 10.393], [8.549, 0.899, 10.509], [0.192, 1.203, 9.133], [2.319, 9.18, 11.349], [5.944, 7.46, 7.925], [6.15, 8.318, 6.545], [4.621, 10.458, 11.288], [3.522, 7.64, 16.386], [9.719, 7.73, 9.335], [2.832, 0.403, 9.4], [8.635, 5.38, 7.661], [1.447, 2.0, 5.792], [8.302, 7.304, 9.984], [6.236, 2.197, 10.7], [7.92, 7.776, 11.528], [1.462, 5.072, 13.106], [0.287, 5.063, 10.314], [1.71, 0.561, 5.071], [4.171, 3.21, 9.395], [6.565, 8.657, 11.305], [3.375, 7.465, 6.029], [9.518, 6.581, 5.451], [7.49, 1.636, 11.547], [7.717, 8.217, 6.125], [4.203, 5.806, 9.435], [3.365, 7.484, 7.655], [2.111, 4.739, 6.175], [7.847, 6.312, 14.116], [8.258, 4.146, 8.636], [6.875, 0.624, 7.186], [3.033, 4.495, 7.47], [9.944, 7.774, 7.739], [6.871, 0.498, 12.546], [2.796, 5.544, 12.375], [5.924, 9.937, 6.638], [8.842, 2.826, 7.884], [9.929, 9.342, 9.676], [4.935, 7.755, 5.574], [0.576, 4.932, 6.673], [10.242, 9.147, 5.545], [0.302, 6.666, 9.939], [9.275, 0.277, 9.196], [5.707, 2.7, 9.279], [5.98, 1.523, 8.178], [7.659, 6.491, 12.485], [5.81, 9.791, 12.183], [9.378, 4.358, 9.832], [9.066, 8.665, 12.155], [1.67, 0.915, 8.402], [10.326, 1.927, 5.915], [8.086, 10.448, 8.031], [1.731, 4.475, 9.733], [5.245, 9.097, 13.519], [10.679, 3.799, 17.658], [1.639, 1.082, 19.722], [1.691, 4.567, 23.439], [5.17, -0.073, 17.828], [8.697, 6.012, 21.909], [6.778, 9.153, 18.069], [8.695, 6.18, 19.7], [10.447, 7.408, 19.304], [5.443, 3.206, 15.184], [1.898, 3.597, 19.43], [6.94, 2.177, 21.433], [10.475, 2.443, 19.26], [1.685, 2.124, 23.376], [3.547, 1.323, 17.672], [3.44, 3.42, 23.016], [1.425, 8.667, 19.273], [6.941, 3.426, 23.02], [10.67, 6.429, 17.496], [5.194, 9.818, 23.436], [3.539, 2.42, 19.382], [10.438, 7.419, 21.418], [3.295, 7.635, 19.425], [10.21, 1.317, 13.572], [3.754, 9.39, 18.75], [10.125, 0.787, 15.54], [8.596, 10.297, 18.062], [6.944, 10.146, 21.622], [8.697, 9.824, 23.434], [6.867, 2.58, 19.34], [3.444, 4.89, 21.624], [1.718, 6.166, 19.74], [7.048, 7.419, 19.186], [10.441, 10.146, 21.612], [8.674, 3.496, 19.371], [3.439, 2.169, 21.428], [3.19, 4.0, 16.883], [5.195, 0.761, 21.914], [10.444, 8.673, 23.002], [1.692, 0.758, 21.901], [10.433, 2.173, 21.422], [6.967, 3.604, 17.268], [5.136, 3.592, 19.322], [8.921, 2.551, 15.397], [8.693, 2.131, 23.385], [5.195, 6.009, 21.912], [1.567, 1.018, 15.806], [3.446, 8.672, 23.006], [6.955, 7.425, 21.427], [3.448, 7.418, 21.423], [3.446, 10.142, 21.615], [5.188, 4.57, 23.444], [5.222, 0.999, 19.75], [8.055, 0.11, 15.838], [1.694, 7.376, 23.371], [6.948, 1.201, 17.852], [1.769, 4.938, 17.947], [9.641, 3.318, 13.658], [8.704, 7.381, 23.384], [6.944, 4.897, 21.63], [8.914, 8.669, 19.188], [8.692, 0.765, 21.907], [1.694, 6.004, 21.905], [6.919, 2.054, 15.934], [5.187, 2.127, 23.389], [1.196, 3.686, 13.925], [5.2, 7.377, 23.382], [8.694, 4.575, 23.44], [10.443, 4.891, 21.62], [5.187, 6.798, 19.768], [6.95, 8.674, 23.012], [10.44, 3.421, 23.012], [1.695, 9.818, 23.426], [0.24, 4.8, 11.931], [4.817, 8.596, 16.553], [1.006, 9.083, 13.914], [8.502, 7.667, 14.795], [5.33, 5.121, 16.357], [8.736, 4.896, 17.652], [0.246, 10.092, 12.111], [6.978, 6.334, 17.578], [2.925, 7.706, 13.25], [10.115, 1.243, 17.682], [3.432, 2.197, 15.639], [8.699, 0.942, 19.784], [1.057, 6.327, 14.04], [6.597, 8.844, 15.294], [0.151, 7.751, 15.446], [8.791, 5.03, 14.439], [3.788, 6.634, 15.176], [1.726, 10.302, 17.795], [2.189, 8.509, 16.331], [5.357, 0.634, 15.892]]}, "notes_on_the_results": {"known_limit": "Where our DFT code holds a lanthanide's 4f shell in the core, it uses pslibrary's PAW files with an added f projector. That projector was set by agreement with VASP, so a repeat in VASP isn't wholly independent. "}, "run_times": ["melt and quench of 2 cells with the learned potential PET-MAD, 64 runs (164 atoms): 2,642 to 5,636 s each on 4 vCPUs (AMD EPYC, Intel Xeon).", "r²SCAN relaxation in our DFT code, 128 runs (164 atoms): 145 to 1,518 s each on 16 vCPUs (AMD EPYC, Intel Xeon).", "HSE06 single point in our DFT code, 4 runs (164 atoms): 459 to 726 s each on 16 vCPUs (AMD EPYC)."]}